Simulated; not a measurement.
{"molecule": "AuF", "what": "How gold monofluoride ionises, takes up an electron and breaks into ions, in the gas", "formula": "AuF", "about": "Each species is calculated as one molecule in vacuum, in its lowest form found. Molecules are chosen to fill series, and some have never been made.", "series": ["The ions of MF, in the gas", "The ions of AuX, in the gas", "The ions of AuFₙ, in the gas", "Ions by the loss of F from MF, in the gas", "Ions by the loss of X from AuX, in the gas", "Ions by the loss of F from AuFₙ, in the gas"], "method": {"program": "PySCF 2.15.1, with density fitting. Our own code converges most of its orbitals, by direct minimisation, moves the atoms, and does some of its sums in a faster order.", "structures": "Relaxed in ωB97X-D3(BJ) and def2-TZVP (def2-SVP on C and H past 12 atoms), with core potentials beyond Kr, and with diffuse s and p functions for an anion. Differences of its forces gave the harmonic vibrations. Hirshfeld's charges and spins rest on spherical, spin-restricted Hartree–Fock atoms in their ground configurations, with fractional fillings.", "search": "A neutral's shapes, conformers and spins were searched with the learned potential OrbMol-v2, and then with DFT. Each ion was relaxed in its likely spins, first in def2-SVP, from the neutral's structure, from forms that the potential proposed and, with up to 8 atoms, from stretched and bent ones. It's the lowest form that any start reached, even if its bonds changed. Other isomers weren't searched for, and may lie lower.", "energies": "Differences of single points on those structures, with all electrons and scalar relativity (X2C), in x2c-TZVPPall with diffuse s, p and d functions (on H, x2c-TZVPall with a diffuse s). Each electronic state is the lowest found in ωB97X-D3(BJ), and the other methods start from it. Open shells are unrestricted, and so is a singlet where that was found to lower it. The main method is ωB97M-V, whose VV10 term is added after convergence, and B2GP-PLYP is a double hybrid. Each species has the spin that is lowest in ωB97M-V, unless all three other functionals put another lower. PBE0, and r²SCAN more so, tend to spread a hole or an extra electron too widely, which makes such ions too stable. An anion counts only if it holds its electron, in ωB97M-V and at its own structure, since the energy of one that doesn't depends on the basis.", "CCSD(T)": "On BHandHLYP's determinant of the same state, in x2c-QZVPPall with diffuse s to f functions (on H, x2c-TZVPPall with diffuse s and p). The empty orbitals are cut to the natural ones with fillings over about 10⁻⁴, and MP2 adds the rest. The valence is correlated, with the outer core of groups 1 to 12 and the filled d shell of groups 13 and 14. It isn't extrapolated to a complete basis.", "shared_terms": "Every method's value includes the same spin–orbit shift, from two-component X2C with Boettger's screening, in a split-valence basis, with 30% exact and 70% non-collinear Slater exchange, whose spin part is scaled where a transition metal's spin would otherwise change. In tests that scaling itself lowered a state by up to 0.14 eV (2% of an ionisation energy), and which states had it isn't recorded. The shift can also miss much of a degenerate level's lowering, which matters most in small radicals of heavy metals. Adiabatic values and thresholds are for 0 K, with the same unscaled zero-point energies. Vertical ones have none. An affinity is positive where the anion lies below the neutral.", "neutrals_whose_search_was_refined_in_PBE0-D3(BJ)_in_dft": ["AuF"]}, "checks_against_measurements": ["On 24 measured vertical ionisation energies of transition metals' compounds (d⁰ and d¹⁰ halides and oxides, metallocenes and two carbonyls), ωB97M-V is off by a mean of 0.22 eV (2.3%), which passes the limit of 5% that was set beforehand, as do its trends. It had no case like this one, so this counts as unchecked.", "On 23 measured adiabatic ionisation energies of transition metals' compounds (small oxides, carbonyls, Cp compounds and three monofluorides), ωB97M-V is off by a mean of 0.22 eV (2.9%), which passes the limit of 5% that was set beforehand, as do its trends. It had no case like this one, so this counts as unchecked.", "On 36 measured adiabatic electron affinities of transition metals' compounds (mostly oxides and carbonyls, with only two halides), ωB97M-V is off by a mean of 0.20 eV (9.8%), which passes the limit of 12% that was set beforehand, as do its trends. It had no case like this one, so this counts as unchecked.", "On 14 measured vertical detachment energies (two thirds of them of metal halides' closed-shell anions), ωB97M-V is off by a mean of 0.13 eV (2.7%), but that is too few to judge. It gave no value for 1 more. Its mean signed error is -2.0%, and its largest is 0.22 eV. Its differences between related molecules are 17% off, and 5 of the 5 that are clearly not zero have the right sign. The other methods' mean errors are PBE0-D3(BJ) 11.1% on 14, r²SCAN-D4 15.0% on 14, B2GP-PLYP-D3(BJ) 5.4% on 14, CCSD(T) 1.2% on 14.", "On 16 measured thresholds of dissociative ionisation (of halomethanes, three hydrides and three carbonyls), ωB97M-V is off by a mean of 0.25 eV (2.1%), which passes the limit of 3% that was set beforehand, as do its trends. It had no case like this one, so this counts as unchecked.", "Vertical affinities and the other thresholds have no check of their own."], "check_of_the_search": "120 of these molecules, of up to 25 atoms, were drawn at random and calculated again from other starts, with twice the search. Of 63 main-group ones, 59 kept their ionisation energies and adiabatic affinity within 0.05 eV (about 0.5% of an ionisation energy), and in 1 a value changed by over 0.2 eV or only one search found the ion. Of 57 with a transition metal, 54 kept their ionisation energies and adiabatic affinity within 0.05 eV (about 0.5% of an ionisation energy), and in none a value changed by over 0.2 eV or only one search found the ion.", "check_in_a_second_code": "Psi4 1.11 repeated ωB97M-V's single points for 56 small molecules drawn at random, from its own first guess and with no search for the electronic state. Of 99 adiabatic ionisation energies and affinities, 88 agree within 0.02 eV (about 0.2% of an ionisation energy, or 1% of an affinity), and 9 differ by over 0.1 eV. In 8 of those Psi4's total energies are the higher, as they would be if it stopped in a higher state. The median difference is 0.3 meV. ", "doubts": ["Some of these results are doubtful; see the notes after them."], "ionisation": {"vertical_ionisation_energy": {"eV": {"ωB97M-V": 10.84, "PBE0-D3(BJ)": 10.89, "r²SCAN-D4": 10.97, "B2GP-PLYP-D3(BJ)": 11.13, "CCSD(T)": 11.07}, "agreement": "They agree on its sign, and span 0.29 eV (3% of ωB97M-V's).", "of_which_eV": {"spin–orbit": -0.21}}, "adiabatic_ionisation_energy": {"eV": {"ωB97M-V": 10.77, "PBE0-D3(BJ)": 10.81, "r²SCAN-D4": 10.89, "B2GP-PLYP-D3(BJ)": 11.01, "CCSD(T)": 10.99}, "agreement": "They agree on its sign, and span 0.24 eV (2% of ωB97M-V's).", "of_which_eV": {"zero-point": 0.0, "spin–orbit": -0.23}}, "the_ion's_relaxation_from_the_neutral's_structure_in_ωB97M-V_eV": -0.05, "the_orbital_that_is_emptied_in_ωB97M-V": {"percent_on": {"Au 5d": 45, "F 2p": 29, "Au 6s": 24}, "rms_radius_Å": 1.4, "without_that_electron_it_is_a": "doublet"}}, "attachment": {"vertical_electron_affinity": {"eV": {"ωB97M-V": 1.92, "PBE0-D3(BJ)": 2.09, "r²SCAN-D4": 2.28, "B2GP-PLYP-D3(BJ)": 2.11, "CCSD(T)": 2.12}, "agreement": "They agree on its sign, and span 0.36 eV (19% of ωB97M-V's).", "of_which_eV": {"spin–orbit": 0.03}}, "adiabatic_electron_affinity": {"eV": {"ωB97M-V": 2.04, "PBE0-D3(BJ)": 2.18, "r²SCAN-D4": 2.35, "B2GP-PLYP-D3(BJ)": 2.2, "CCSD(T)": 2.2}, "agreement": "They agree on its sign, and span 0.31 eV (15% of ωB97M-V's).", "of_which_eV": {"zero-point": 0.01, "spin–orbit": 0.01}}, "anion's_vertical_detachment_energy": {"eV": {"ωB97M-V": 2.25, "PBE0-D3(BJ)": 2.42, "r²SCAN-D4": 2.63, "B2GP-PLYP-D3(BJ)": 2.44, "CCSD(T)": 2.44}, "agreement": "They agree on its sign, and span 0.38 eV (17% of ωB97M-V's).", "of_which_eV": {"spin–orbit": 0.03}}, "the_ion's_relaxation_from_the_neutral's_structure_in_ωB97M-V_eV": -0.12, "the_extra_electron's_orbital_in_the_relaxed_anion_in_ωB97M-V": {"percent_on": {"Au 6s": 71, "F 2p": 11, "Au 5d": 5, "beyond the free atoms' filled and partly filled shells": 11}, "rms_radius_Å": 1.9, "without_that_electron_it_is_a": "singlet"}}, "breaking": {"a_threshold_is": "The least energy that an electron has to bring, for two parts at rest in their lowest forms. An ion can appear later than that, since no barrier or rate of breaking is calculated, and attachment happens only at the molecule's resonances, which aren't calculated either. A negative threshold means that the step gives out energy. To break a bond into neutrals or an ion pair, an electron usually has to excite the molecule first, which can take several eV more than the energy given. Only the breaks that are listed were calculated, and another, such as one within a ligand or the loss of H2 or HX, may need less.", "breaks": [{"parts": [{"species": "Au", "name": "gold atom", "spins": {"Au": "doublet", "Au⁺": "singlet", "Au⁻": "singlet"}, "in_ωB97M-V_eV": {"adiabatic ionisation energy": 8.91, "adiabatic electron affinity": 1.87}}, {"species": "F", "name": "fluorine atom", "spins": {"F": "doublet", "F⁺": "triplet", "F⁻": "singlet"}, "in_ωB97M-V_eV": {"adiabatic ionisation energy": 17.43, "adiabatic electron affinity": 3.34}}], "thresholds": [{"bond dissociation energy at 0 K": "AuF → Au + F", "eV": {"ωB97M-V": 3.07, "PBE0-D3(BJ)": 2.89, "r²SCAN-D4": 3.16, "B2GP-PLYP-D3(BJ)": 2.91, "CCSD(T)": 2.99}, "agreement": "They agree on its sign, and span 0.27 eV (9% of ωB97M-V's).", "of_which_eV": {"zero-point": -0.03, "spin–orbit": 0.07}}, {"dissociative ionisation": "e⁻ + AuF → Au⁺ + F + 2 e⁻", "eV": {"ωB97M-V": 11.98, "PBE0-D3(BJ)": 12.17, "r²SCAN-D4": 12.75, "B2GP-PLYP-D3(BJ)": 12.14, "CCSD(T)": 12.15}, "agreement": "They agree on its sign, and span 0.77 eV (6% of ωB97M-V's).", "of_which_eV": {"zero-point": -0.03, "spin–orbit": 0.1}, "dissociation_energy_of_AuF⁺_into_these_in_ωB97M-V_eV": 1.2}, {"dissociative ionisation": "e⁻ + AuF → Au + F⁺ + 2 e⁻", "eV": {"ωB97M-V": 20.5, "PBE0-D3(BJ)": 20.32, "r²SCAN-D4": 20.68, "B2GP-PLYP-D3(BJ)": 20.28, "CCSD(T)": 20.32}, "agreement": "They agree on its sign, and span 0.40 eV (2% of ωB97M-V's).", "of_which_eV": {"zero-point": -0.03, "spin–orbit": 0.07}, "dissociation_energy_of_AuF⁺_into_these_in_ωB97M-V_eV": 9.73}, {"dissociative attachment": "e⁻ + AuF → Au⁻ + F", "eV": {"ωB97M-V": 1.2, "PBE0-D3(BJ)": 0.84, "r²SCAN-D4": 0.89, "B2GP-PLYP-D3(BJ)": 0.77, "CCSD(T)": 0.71}, "agreement": "They agree on its sign, and span 0.49 eV (41% of ωB97M-V's).", "of_which_eV": {"zero-point": -0.03, "spin–orbit": 0.04}, "dissociation_energy_of_AuF⁻_into_these_in_ωB97M-V_eV": 3.24}, {"dissociative attachment": "e⁻ + AuF → Au + F⁻", "eV": {"ωB97M-V": -0.27, "PBE0-D3(BJ)": -0.33, "r²SCAN-D4": -0.13, "B2GP-PLYP-D3(BJ)": -0.45, "CCSD(T)": -0.35}, "agreement": "They agree on its sign, and span 0.32 eV (119% of ωB97M-V's).", "of_which_eV": {"zero-point": -0.03, "spin–orbit": 0.07}, "dissociation_energy_of_AuF⁻_into_these_in_ωB97M-V_eV": 1.77}, {"ion pair": "e⁻ + AuF → Au⁺ + F⁻ + e⁻", "eV": {"ωB97M-V": 8.64, "PBE0-D3(BJ)": 8.95, "r²SCAN-D4": 9.47, "B2GP-PLYP-D3(BJ)": 8.79, "CCSD(T)": 8.81}, "agreement": "They agree on its sign, and span 0.83 eV (10% of ωB97M-V's).", "of_which_eV": {"zero-point": -0.03, "spin–orbit": 0.1}}]}], "notes": ["In ωB97M-V the lowest dissociative ionisation here is e⁻ + AuF → Au⁺ + F + 2 e⁻, at 11.98 eV. It's the lowest in the other methods too.", "In ωB97M-V the lowest dissociative attachment here is e⁻ + AuF → Au + F⁻, at -0.27 eV. It's the lowest in the other methods too."]}, "structures": [{"species": "AuF", "spin": "singlet", "in_ωB97X-D3(BJ)": {"parts": [{"part": "Au", "count": 1, "Hirshfeld_charge_e": 0.36}, {"part": "F", "count": 1, "distances_Å": {"Au–F": 1.952}, "Hirshfeld_charge_e": -0.36}], "zero_point_energy_eV": 0.034, "harmonic_wavenumbers_cm⁻¹": "541", "atoms_Å": "Au 0.000 0.000 0.000; F 0.015 0.708 1.819"}}, {"species": "AuF⁺", "spin": "doublet", "⟨S²⟩_in_ωB97M-V": 0.76, "spins_relaxed": ["doublet", "quartet"], "starts_relaxed": {"by DFT": 5}, "in_ωB97X-D3(BJ)": {"parts": [{"part": "Au", "count": 1, "Hirshfeld_charge_e": 1.13, "Hirshfeld_spin": 0.67}, {"part": "F", "count": 1, "distances_Å": {"Au–F": 1.893}, "Hirshfeld_charge_e": -0.13, "Hirshfeld_spin": 0.33}], "zero_point_energy_eV": 0.035, "harmonic_wavenumbers_cm⁻¹": "568", "atoms_Å": "Au 0.000 0.000 0.000; F 0.017 0.733 1.745"}}, {"species": "AuF⁻", "spin": "doublet", "⟨S²⟩_in_ωB97M-V": 0.76, "starts_relaxed": {"by DFT": 4}, "in_ωB97X-D3(BJ)": {"parts": [{"part": "Au", "count": 1, "Hirshfeld_charge_e": -0.46, "Hirshfeld_spin": 0.87}, {"part": "F", "count": 1, "distances_Å": {"Au–F": 2.11}, "Hirshfeld_charge_e": -0.54, "Hirshfeld_spin": 0.13}], "zero_point_energy_eV": 0.023, "harmonic_wavenumbers_cm⁻¹": "372", "atoms_Å": "Au 0.000 0.000 0.000; F 0.028 0.744 1.975"}}], "notes_on_the_results": {"doubts": ["ωB97M-V is 0.49 eV from CCSD(T) for e⁻ + AuF → Au⁻ + F, so the main value is unsure.", "The spin–orbit shift, which is only rough for a transition metal's ions, is 0.23 eV for the adiabatic ionisation energy (and over 0.1 eV for the vertical ionisation energy)."]}, "run_times": ["ωB97X-D3(BJ) relaxations of a neutral species, with its vibrations, and its single points in four functionals and with spin–orbit coupling, and its ions at that structure, its Hartree–Fock orbitals and its dipole in small fields, in PySCF, 3 runs (1 to 2 atoms): 14 to 191 s each on 4 vCPUs (AMD EPYC).", "CCSD(T) in a quadruple-zeta basis, in PySCF, 3 runs (2 atoms): 80 to 177 s each on 8 vCPUs (AMD EPYC, Intel Xeon).", "ωB97X-D3(BJ) relaxations of a cation, with its vibrations, and its single points in four functionals and with spin–orbit coupling, in PySCF, 3 runs (1 to 2 atoms): 10 to 112 s each on 4 vCPUs (AMD EPYC).", "ωB97X-D3(BJ) relaxations of an anion, with its vibrations, and its single points in four functionals and with spin–orbit coupling, in PySCF, 3 runs (1 to 2 atoms): 13 to 122 s each on 4 vCPUs (AMD EPYC).", "CCSD(T) in a quadruple-zeta basis, in PySCF, 6 runs (1 atoms): 7 to 85 s each on 4 vCPUs (AMD EPYC)."]}